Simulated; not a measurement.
{"formula": "La6PuO12", "space_group": "R-3", "property": "magnetic ground state among collinear orders", "method": {"name": "r²SCAN+U (U = 1 eV on Pu)", "program": "dft", "known_error": "Our tests don't give its error for the magnetic order of a compound of Np or Pu, and it can choose the wrong order, or give one to a crystal that really has none."}, "notes": ["The moments are spins alone, and a site's is that within a sphere whose radius is about 0.4 of its atom's shortest bond.", "A label such as O2 counts that element's sites, in the structure's order.", "The values with spin–orbit coupling rest on a further run, with no atom moved and the spins started along c. All the others leave it out. A small change in an actinide's spin doesn't show that the coupling matters little.", "The moments on plutonium are the spins alone, without the orbital moment, which opposes the spin and is usually as large or larger. The real moments on plutonium, and their order, may be quite different, or they may vanish."], "caution": "Some of these results are doubtful; see the notes after them.", "structure": {"cell": {"a": 10.448, "c": 10.001}, "sites": [["La", "18f", 0.0445, 0.2538, 0.6466], ["Pu", "3a", 0, 0, 0], ["O", "18f", 0.0356, 0.2262, 0.4033], ["O", "18f", 0.0418, 0.1887, 0.8934]], "relaxed_in": "r²SCAN+U (U = 1 eV on Pu)", "starting_structure": "a calculated one from the Alexandria database"}, "values": {"magnetic_order": "ferromagnetic", "kind_of_order_is_decided_in_this_method": false, "net_moment_μB_per_formula_unit": 2.0, "magnetisation_T": 0.074, "site_moments_μB": {"Pu": 2.18, "O2": -0.09}, "with_spin_orbit": {"sizes_of_spin_moments_μB": {"Pu": 1.98}, "net_spin_moment_μB_per_formula_unit": 1.88}, "without_it_on_the_same_k_points": {"sizes_of_spin_moments_μB": {"Pu": 2.18}, "net_spin_moment_μB_per_formula_unit": 2.0}, "list_of_orders": [{"order": "spins opposed in all of the Pu–Pu pairs at 6.89 Å", "energy_meV_per_magnetic_atom": -0.3}, {"order": "spins opposed in 2/3 of the Pu–Pu pairs at 6.89 Å", "energy_meV_per_magnetic_atom": -0.3}, {"order": "spins opposed in 1/3 of the Pu–Pu pairs at 6.89 Å", "energy_meV_per_magnetic_atom": -0.1}, {"order": "parallel spins", "energy_meV_per_magnetic_atom": 0}]}, "ground_state": {"method": "r²SCAN+U", "program": "dft", "energy_above_hull_meV_per_atom": 0}, "notes_on_the_results": {"notes": ["By their coarse meshes of k-points, the list's energies can be several meV off.", "The lowest orders that were compared lie within 1 meV per magnetic atom of each other, so in this method the crystal would order only below about 10 K, if at all, unless other pairs of spins couple more strongly.", "The magnetic order is undecided, since the lowest states are too close to rank with confidence. One of them has opposed spins and no net moment, and the values are for another.", "No state is clearly lower than this one, of those found from nine collinear starts. The list's distances and energies, per Pu, are from rougher runs with fewer k-points, on the structure relaxed from parallel spins. With the full k-points, and relaxed only where that promised a gain, the best other state lies 0.3 meV per Pu lower. That is so slight that parallel spins are shown by convention. The gap depends on the order: in r²SCAN+U and on the same k-points, another state, with opposed spins and no net moment, has a gap that is 0.09 eV wider. The list leaves out the state without moments, which lies at +555.", "An order of the f orbitals shifts atoms by up to 0.02 Å, which is averaged out in the structure that is given. Before that averaging, Pu has 6 O (2 at 2.07, 2 at 2.08 and 2 at 2.10 Å).", "The electrons with a U may settle in several states, and this is the lowest that a search found in this cell. The orbitals with a U have less symmetry than the starting structure, and the atoms were free to follow. A run that starts from free atoms' orbitals, with high parallel spins, ends instead in a metal. That lies 20 meV per atom above the lowest state that a search of the orbitals finds, with both on a starting guess that a learned potential had relaxed and DFT hadn't."]}}